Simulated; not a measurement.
{"subject": "Diffusion of one Mo adatom on Re(0001)", "series": ["Adatoms on Re(0001), in which the adatom changes", "Mo adatoms on metals' close-packed faces, in which the substrate's metal changes"], "substrate": "The cell has Re₆₄ and one adatom, in 11.01 × 11.01 Å at 60°, and is 22.2 Å high. It was cut from the hcp crystal (a = 2.752 Å in r²SCAN+rVV10, and r²SCAN+rVV10's c/a of 1.618), with close-packed rows along x, and its lowest 32 atoms are held. The clean slab was relaxed in each semilocal method, also from one random shake, which found nothing lower by over 0.02 eV. No other reconstruction was tried, whatever the real face does.", "method": {"r²SCAN+rVV10": "Plane-wave PAW in the DFT code, with a cutoff of 450 eV (the middle of a smooth one), 3 × 3 k-points centred on Γ, Gaussian smearing of 0.15 eV extrapolated to zero, and a dipole correction. Sites and saddles were run without spin, unless a test of each found a lower magnetic state. Each site and saddle is converged to 0.03 eV/Å on DFT's own forces, and each saddle's DFT curvature along its path is negative or nearly zero, unless a doubt says otherwise. Forces had an SCF tolerance of 1e-6 eV an atom, which is looser than the default. Each energy had the default, and the program's search for lower electronic states.", "PBEsol": "Converged in the same way at its own lattice constant (-0.0%), with a cutoff of 420 eV. Its points began at r²SCAN+rVV10's, and it had no search of its own for other sites or paths.", "RPBE": "Converged in the same way at its own lattice constant (+1.2%), with a cutoff of 420 eV. Its points began at r²SCAN+rVV10's, and it had no search of its own for other sites or paths.", "search": "The learned potential PET-MAD-S v1.6.0, corrected to this case's 19 r²SCAN+rVV10 points, proposed the structures. From 6 unlike places it found 2 sites and traced 2 paths between sites, and 4 exchanges with one surface atom, of which DFT followed the lowest if it came within about 0.6 eV of the hops. Every energy here is DFT's, but which sites a saddle joins, and the stability of each point in other directions, rest on that corrected potential. An exchange that DFT didn't follow can still end far below the adatom's lowest site.", "left_out": "The energies have no zero-point or thermal part, and no spin–orbit coupling. The cell is neutral, and the surface has no defects but those named."}, "known_errors": ["Against 87 measured barriers on flat faces, mostly of metals, r²SCAN+rVV10's median error is 26% (0.08 eV), more often too high than too low, which misses our mark of 20%. Between cases that share an adatom or a substrate and differ by over 0.1 eV, it has the right order in 169 of 186 pairs, with a mean error of 47% of the mean difference. The measurements have errors too, and those of different laboratories sometimes differ severalfold. On the 67 that all three have, the median errors are 25% in r²SCAN+rVV10, 26% in PBEsol and 19% in RPBE.", "Against 26 measured adsorption energies of metal atoms, nearly all on metals, r²SCAN+rVV10's median error is 26% (0.53 eV; always guessing the measured median gives 15%), and it binds too strongly in 21. That misses our mark of 10%.", "A harder search from other starts, begun on another potential, was made for 24 random cases of this sort. It changed none of 31 barriers by over 0.03 eV, and 2 more had a value in only one of the searches. Rearranged structures are only met by chance, and it met one over 0.1 eV below the usual search's lowest in 1 of those cases. In one its lowest site was 1.6 eV (20%) higher.", "In 15 random cases on flat metals, two more layers with a finer k-mesh and more vacuum changed barriers by a mean of 0.01 eV (2% of their mean size) and at most 0.03 eV, and adsorption energies by a mean of 0.04 eV (1% or less of their mean size) and at most 0.14 eV. In 1 case the larger cell gave no barrier. In one more the two cells' lowest sites were unlike structures, 2.8 eV apart.", "In 11 random cases on flat metals, a wider cell changed barriers by a mean of 0.01 eV (3% of their mean size) and at most 0.07 eV, and adsorption energies by a mean of 0.04 eV (1% of their mean size) and at most 0.11 eV. In one more the two cells' lowest sites were unlike structures, 1.1 eV apart."], "meanings": "An adsorption energy is from the clean slab and the free atom, and is negative where the atom binds. A barrier for hopping is the highest saddle on the lowest route that was found from the adatom's lowest site to a copy of it, less that site's energy. A structure counts as rearranged, and not as a site, if an atom of the slab has left its place, or if the adatom lies over 2 Å below where it would touch the slab from above (by covalent radii).", "energies_eV": {"barrier for hopping, in the easiest direction": {"r²SCAN+rVV10": 0.308, "PBEsol": 0.33, "RPBE": 0.31}, "adsorption energy": {"r²SCAN+rVV10": -4.732, "PBEsol": -5.744, "RPBE": -4.492}}, "agreement_between_methods": ["The barrier for hopping spans 0.022 eV among these 3 methods, or 7% of their mean size.", "The adsorption energy spans 1.252 eV among these 3 methods, or 25% of their mean size.", "They agree on the sign of each energy that more than one of them gives."], "rates_per_second": {"about": "At 25, 100, 250 and 400 °C, for crossing one copy of that saddle from the site that its barrier counts from, by transition-state theory with no tunnelling or recrossing. Every method takes r²SCAN+rVV10's prefactors, which treat the adatom alone, on a held slab, as a quantum harmonic oscillator. The prefactors haven't been checked against measurements, and an error of 0.1 eV in a barrier changes a rate 49-fold at 25 °C and 5.6-fold at 400 °C.", "hopping, in the easiest direction": {"prefactor": "2.5e12, 2.5e12, 2.5e12, 2.5e12 (from vibrations of 3.4, 3.4 and 7.9 THz at the site, and 4.8 and 7.7 THz across the saddle)", "r²SCAN+rVV10": "1.6e7, 1.7e8, 2.7e9, 1.2e10", "PBEsol": "6.6e6, 8.8e7, 1.7e9, 8.5e9", "RPBE": "1.4e7, 1.6e8, 2.6e9, 1.2e10", "fastest_over_slowest": "2.4, 2, 1.6, 1.5"}}, "routes_in_r²SCAN+rVV10": {"barrier for hopping, in the easiest direction": "Routes of this height span the whole plane. On the corrected potential one of them has 2 moves, of 1.6 and 1.6 Å, and advances by (1.4, 2.4) Å."}, "sites_and_saddles_in_r²SCAN+rVV10": {"lowest site": {"place": "an hcp hollow (above an atom of the second layer)", "nearest_neighbours_A": "3 Re at 2.42", "height_over_the_clean_slab's_outermost_atom_A": 1.86, "most_displaced_atom_of_the_slab": "Re, by 0.11 Å", "adatom's_Bader_charge_e": 0.26, "adatom's_Hirshfeld_moment_muB": 0.0, "change_in_the_work_function_eV": -0.62, "atoms_around_the_adatom_A": "Mo 0.00 0.00 0.00; Re 0.00 1.65 -1.77; Re -1.43 -0.82 -1.78; Re 1.43 -0.82 -1.77; Re -2.73 1.58 -1.86; Re 2.73 1.58 -1.86; Re 0.00 -3.15 -1.86; Re 0.00 0.00 -3.90"}, "saddle of the hop": {"energy_over_the_lowest_site_eV": 0.308, "place": "a bridge", "nearest_neighbours_A": "2 Re at 2.34, 1 Re at 2.80", "height_over_the_clean_slab's_outermost_atom_A": 1.83, "most_displaced_atom_of_the_slab": "Re, by 0.15 Å", "adatom's_Bader_charge_e": 0.21, "adatom's_Hirshfeld_moment_muB": 0.0, "change_in_the_work_function_eV": -0.65, "adatom's_rough_share_of_the_motion_along_the_path": 0.93, "atoms_around_the_adatom_A": "Mo 0.00 0.00 0.00; Re -0.64 -1.38 -1.78; Re 0.87 1.25 -1.78; Re -1.92 1.11 -1.71; Re 2.14 -1.23 -1.76; Re 0.79 -0.45 -3.88; Re -3.37 -1.23 -1.84; Re -0.62 3.54 -1.84; Re 0.79 -3.64 -1.84; Re 3.55 1.14 -1.84"}, "other site 1": {"energy_over_the_lowest_site_eV": 0.212, "place": "an fcc hollow (above no atom of the second layer)", "nearest_neighbours_A": "3 Re at 2.43", "height_over_the_clean_slab's_outermost_atom_A": 1.87, "most_displaced_atom_of_the_slab": "Re, by 0.11 Å", "adatom's_Bader_charge_e": 0.22, "adatom's_Hirshfeld_moment_muB": 0.0, "change_in_the_work_function_eV": -0.67, "atoms_around_the_adatom_A": "Mo 0.00 0.00 0.00; Re -1.42 0.82 -1.79; Re 0.01 -1.65 -1.79; Re 1.44 0.82 -1.78; Re -2.76 -1.60 -1.86; Re 0.01 3.19 -1.86; Re 2.77 -1.60 -1.86"}}, "clean_surface": {"work_function_eV": {"r²SCAN+rVV10": 5.11, "PBEsol": 5.07, "RPBE": 4.8}, "top_layer's_d_band_centre_from_the_Fermi_level_eV": {"r²SCAN+rVV10": {"Re": -0.39}}}, "free_atom": {"moment_muB": {"r²SCAN+rVV10": 6.0, "PBEsol": 6.0, "RPBE": 6.0}}, "run_times": ["r²SCAN+rVV10 relaxation of a bulk metal in the DFT code (2 atoms): 15 s on 8 vCPUs (AMD EPYC).", "r²SCAN+rVV10 relaxation of a clean slab (64 atoms): 492 s on 16 vCPUs (AMD EPYC).", "search for sites and paths on the learned potential PET-MAD-S v1.6.0 (65 atoms): 331 s on 8 vCPUs (AMD EPYC).", "r²SCAN+rVV10 single points that steer the search in the DFT code, 2 runs (65 atoms): 290 to 313 s each on 16 vCPUs (AMD EPYC).", "search for sites and paths on the learned potential PET-MAD-S v1.6.0, corrected to the DFT points so far, 3 runs (65 atoms): 122 to 380 s each on 8 vCPUs (AMD EPYC).", "r²SCAN+rVV10 points that settle a minimum, and its search for lower states, in the DFT code, 2 runs (65 atoms): 739 to 941 s each on 16 vCPUs (AMD EPYC).", "r²SCAN+rVV10 points that settle a saddle, and its search for lower states, in the DFT code (65 atoms): 718 s on 16 vCPUs (AMD EPYC).", "r²SCAN+rVV10 single point of a clean slab, with the search for lower states, in the DFT code (64 atoms): 367 s on 16 vCPUs (AMD EPYC).", "r²SCAN+rVV10 states of a free atom in the DFT code (1 atoms): 25 s on 8 vCPUs (AMD EPYC).", "r²SCAN+rVV10 single points for the adatom's vibrations in the DFT code, 2 runs (65 atoms): 303 to 349 s each on 16 vCPUs (AMD EPYC).", "PBEsol relaxation of a bulk metal in the DFT code (2 atoms): 9 s on 8 vCPUs (AMD EPYC).", "PBEsol relaxation of a clean slab, 2 runs (64 atoms): 19 to 189 s each on 16 vCPUs (AMD EPYC).", "PBEsol single point of a clean slab, with the search for lower states, in the DFT code (64 atoms): 184 s on 16 vCPUs (AMD EPYC).", "PBEsol states of a free atom in the DFT code (1 atoms): 10 s on 8 vCPUs (AMD EPYC).", "PBEsol points that settle a minimum, and its search for lower states, in the DFT code, 2 runs (65 atoms): 323 to 522 s each on 16 vCPUs (AMD EPYC).", "PBEsol points that settle a saddle, and its search for lower states, in the DFT code (65 atoms): 1,046 s on 16 vCPUs (AMD EPYC).", "RPBE relaxation of a bulk metal in the DFT code (2 atoms): 8 s on 8 vCPUs (AMD EPYC).", "RPBE relaxation of a clean slab, 2 runs (64 atoms): 14 to 177 s each on 16 vCPUs (AMD EPYC).", "RPBE single point of a clean slab, with the search for lower states, in the DFT code (64 atoms): 188 s on 16 vCPUs (AMD EPYC).", "RPBE states of a free atom in the DFT code (1 atoms): 9 s on 8 vCPUs (AMD EPYC).", "RPBE points that settle a minimum, and its search for lower states, in the DFT code, 2 runs (65 atoms): 330 to 442 s each on 16 vCPUs (AMD EPYC, Intel Xeon).", "RPBE points that settle a saddle, and its search for lower states, in the DFT code (65 atoms): 421 s on 16 vCPUs (AMD EPYC)."]}